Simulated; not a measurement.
{"formula": "Ca2MnTaO6", "space_group": "P-1", "property": "band gap and magnetic moments under pressure", "method": {"name": "r²SCAN+U (U = 1.7 eV on Mn), from cells of slightly less and more volume with the shape and atoms relaxed, at 0 K", "program": "dft", "known_error": "In our tests of r²SCAN on nine mostly stiff crystals without moments, the gap's dE/d ln V was on average 1.0 eV from the measured one and its dE/dP 7 meV per GPa, though a soft crystal's error per GPa can be many times that, and those tests say nothing of a magnet's slopes."}, "notes": ["The slopes leave out spin–orbit coupling, which can change them.", "The remaining notes are on the crystal's structure and ground state.", "In our tests on oxides, the gap in r²SCAN with a U missed measured ones by 0.5 eV on average, and was about as often too wide as too narrow.", "r²SCAN+U can choose the wrong magnetic order, or give one to a crystal that really has none."], "caution": "The crystal's structure or ground state is in some doubt; see the notes after the results.", "structure": {"cell": {"a": 5.494, "b": 5.646, "c": 7.575, "alpha": 89.64, "beta": 89.79, "gamma": 85.92}, "sites": [["Ca", "2i", -0.0003, 0.4499, 0.7515], ["Ca", "2i", 0.4838, 0.0511, 0.2501], ["Mn", "1a", 0, 0, 0], ["Mn", "1h", 0.5, 0.5, 0.5], ["Ta", "1b", 0, 0, 0.5], ["Ta", "1e", 0.5, 0.5, 0], ["O", "2i", 0.0893, 0.0281, 0.7539], ["O", "2i", 0.1833, 0.2791, 0.4501], ["O", "2i", 0.2172, 0.3146, 0.0436], ["O", "2i", 0.2955, 0.8009, 0.0449], ["O", "2i", 0.3033, 0.7937, 0.4541], ["O", "2i", 0.4137, 0.5292, 0.7455]], "relaxed_in": "r²SCAN+U (U = 1.7 eV on Mn)", "starting_structure": "a guess, made by putting other elements into another crystal's structure, and relaxing or resizing it with learned potentials"}, "values": {"gap_slope_with_pressure_meV_per_GPa": -19.2, "gap_slope_with_log_volume_eV": 3.08, "least_direct_gap_slope_with_log_volume_eV": 2.86, "log_moment_slope_with_log_volume": 0.24, "hydrostatic_bulk_modulus_GPa": 160}, "ground_state": {"method": "r²SCAN+U", "program": "dft", "energy_above_hull_meV_per_atom": 0, "band_gap_eV": 1.46, "band_gap_with_spin_orbit_eV": 1.46, "magnetic_order": "antiferromagnetic"}, "notes_on_the_results": {"notes": ["With 2% less and more volume (steps of 0.02 in ln V), and the shape and atoms relaxed, in the same magnetic order, the pressure changes by +3.38 and −3.03 GPa, which is a bulk modulus of 160 GPa. Each 1% of volume changes a by 0.39%, b by 0.37% and c by 0.26%, and the angles too.", "The r²SCAN+U gap changes by −64 meV when squeezed and by +59 meV when stretched, so dE/d ln V is 3.08 eV and dE/dP is −19.2 meV per GPa.", "The least direct gap changes by −60 meV when squeezed and by +55 meV when stretched, so its dE/d ln V is 2.86 eV and its dE/dP is −17.9 meV per GPa.", "The integral of the spin density's size, which is 0.42 μB per atom, changes by −0.47% when squeezed and by +0.48% when stretched, so d ln m/d ln V is 0.24.", "The remaining notes are on the crystal's structure and ground state.", "In rougher runs, whose k-points may differ, another magnetic order lies only 1.3 meV per Mn above the one that is given, and has a gap in r²SCAN+U that is about 0.4 eV narrower."]}, "run_times": {"this_property": ["r²SCAN+U relaxation in a fixed cell, 11 runs (40 atoms, 96 k-points, spin-polarised): from 2.5 min (4 steps) to 4.6 min (5 steps) on 16 vCPUs, summing to 38 min.", "r²SCAN+U single point with band energies, 3 runs (40 atoms, 96 k-points, bands at 35 k-points, spin-polarised): 1.9 to 2.9 min each on 16 vCPUs (AMD EPYC), summing to 7.5 min.", "Together these used 12 vCPU-hours."]}}